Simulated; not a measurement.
{"formula": "LaFe2Al", "space_group": "Pmma", "property": "magnetocrystalline anisotropy and orbital moments", "method": {"name": "r²SCAN with spin–orbit coupling, in the projected form, by second variation, summed by tetrahedra, without the spins' canting", "program": "dft", "known_error": "On 20 ferromagnetic metals in our tests, given their measured structures and orders, it had the measured easy direction for 16 and the anisotropy constant within a factor of two for 10, but another order can reverse its sign. r²SCAN has no unique form for spins that can tilt. On 60 random magnets with small cells, in the DFT code but with smearing, older PAW data and coarser k-meshes, the spin–orbit part in its multicollinear form, which we trust less, differed from the projected form's by a median of 21%, and had the other sign for 6."}, "notes": ["These values belong to the calculated collinear order, which may well not be the real one, and another order would have others.", "In the calculated order, spins are parallel out to 6.59 Å, and opposed in all of the Fe2–Fe2 pairs at 6.62 Å and in none of the Fe1–Fe2 pairs at 6.86 Å. An element's sites are numbered as they come in the structure. The real crystal's pattern can be another.", "The anisotropy is for 0 K, and includes the dipolar energy. We haven't tested the orbital moments against measurements.", "The remaining notes are on the crystal's structure and ground state.", "r²SCAN puts the magnetic metals Cr, Fe and Co too low in energy beside many of their compounds, so one that has been made can seem unstable, most of all where that element is among its competing phases.", "r²SCAN can give a metal moments that are too large, or that the real one lacks, and can choose the wrong order."], "caution": "The crystal's structure or ground state is in some doubt; see the notes after the results.", "structure": {"cell": {"a": 5.225, "b": 4.017, "c": 7.298}, "sites": [["La", "2e", 0.25, 0, 0.3246], ["Fe", "2b", 0, 0.5, 0], ["Fe", "2e", 0.25, 0, 0.9168], ["Al", "2f", 0.25, 0.5, 0.6977]], "relaxed_in": "r²SCAN", "starting_structure": "a calculated one from the Alexandria database"}, "values": {"anisotropy_constant_MJ_per_m3": 0.047, "anisotropy_energy_meV_per_magnetic_atom": 0.011, "easy_axis": "c", "hard_axis": "b", "direction_is_clear_of_the_k_point_error": false, "orbital_moments_μB": {"spins along c": {"La": -0.002, "Fe1": 0.052, "Fe2": 0.045, "Al": -0.003}, "spins along a": {"La": -0.008, "Fe1": 0.047, "Fe2": 0.045, "Al": -0.005}}}, "ground_state": {"method": "r²SCAN", "program": "dft", "energy_above_hull_meV_per_atom": 68, "magnetic_order": "antiferromagnetic", "kind_of_order_is_decided_in_this_method": false}, "notes_on_the_results": {"notes": ["Spin–orbit coupling is added to the collinear state by second variation. In r²SCAN the spin moments within atomic spheres are La ±0.13, Fe1 ±2.57, Fe2 ±2.60, Al ±0.09 μB.", "The easiest direction comes out as c. Spins along a cost 0.0112 meV per magnetic atom more, and along b, the hardest, 0.2378. The barrier between the first two is K = 0.047 MJ/m³, to within about 0.025 from the k-points and how they are summed. K is too near its error, so which direction is easier isn't settled.", "In meV per magnetic atom, the energy along a less that along c is made of +0.151 from spin–orbit coupling in second variation with smearing, −0.002 from removing the smearing and −0.137 from the dipolar fields between the atoms (without a sample's shape). Half the change in each element's spin–orbit energy is La −0.020, Fe +0.168, Al +0.001. That splits what two elements cause together equally between them, and would add up to the first part if second order were exact.", "Orbital moments are means over a site's atoms, projected on orthogonalised (Löwdin) atomic orbitals, in second variation, and positive where parallel to the atom's spin.", "The dipolar part is summed over the spin density of the run without spin–orbit coupling. It leaves out each atom's field on itself, taking an atom to be all the points that lie nearest to it.", "In its projected form, r²SCAN sees the spin density only along the direction that is being tested, so a tilt of the spins away from that direction has no exchange field. Symmetry lets the spins cant when they lie along some of these directions. The projected form leaves out the energy of that canting, which can exceed the whole anisotropy, and reverse its sign.", "The finest k-mesh has 1,512 points. The directions' energies are summed on it by tetrahedra, which have no smearing but converge more slowly with the k-mesh. The density, the spin and orbital moments and the elements' shares have a Gaussian smearing of 0.1 eV. The PAW data and the cutoff, of 561 eV, are the defaults of the DFT code.", "The remaining notes are on the crystal's structure and ground state.", "The magnetic order is undecided, since the lowest states are too close to rank with confidence."]}, "run_times": {"this_property": ["r²SCAN single point (16 atoms, 189 k-points, spin-polarised): 48 s on 8 vCPUs (Intel Xeon).", "NumPy and SciPy, dipolar sum over the spin density: 8 s on 8 vCPUs (Intel Xeon).", "r²SCAN single point with force-theorem magnetic anisotropy, continued from the converged state (16 atoms, 189 k-points, 1,512-point k-mesh for the non-self-consistent bands, spin-polarised): 15 min on 8 vCPUs (Intel Xeon).", "Together these used 2.1 vCPU-hours."]}}